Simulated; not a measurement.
{"formula": "Ba3CrO6", "space_group": "Cmc2_1", "property": "dielectric response", "method": {"name": "r²SCAN perturbation theory, at 0 K", "program": "dft", "known_error": "In our tests against measurements, in r²SCAN, electronic permittivities under 5, in transition metals' compounds, were typically 10% off (4 crystals), and static ones under 20 were 4% off (85, mostly measured at room temperature)."}, "notes": ["In our tests on crystals that have gaps under 1.5 eV and no Pb or Bi, the electronic permittivity was up to 40% off.", "The indices and the reflectance, at normal incidence, hold well below the gap and above the vibrations, and the polarisability is by Clausius and Mossotti's relation. A single permittivity is a mean over directions, and the single index and the reflectance follow from the mean electronic permittivity. The principal indices are listed lowest first, and the birefringence is their spread.", "Tensors have x along a and y in the plane of a and b, and a Born tensor is that of the atom at its site's listed position, with a row for each direction of the field. An element's sites are numbered in the structure's order.", "The listed frequencies are harmonic, at Γ and transverse, with each degenerate set given once. Stability away from Γ wasn't calculated.", "The static permittivity is for a cell that keeps its shape, so it leaves out any part from a piezoelectric strain."], "caution": "Some of these results are doubtful; see the notes after them.", "structure": {"cell": {"a": 10.083, "b": 12.743, "c": 6.285}, "sites": [["Ba", "4a", 0, 0.0964, 0], ["Ba", "8b", 0.206, 0.4017, 0.0157], ["Cr", "4a", 0, 0.3142, 0.5646], ["O", "4a", 0, 0.3038, 0.3037], ["O", "4a", 0, 0.4385, 0.6426], ["O", "8b", 0.1315, 0.2579, 0.6694], ["O", "8b", 0.1624, 0.0046, 0.2599]], "relaxed_in": "r²SCAN", "starting_structure": "a calculated one from the Alexandria database"}, "values": {"static_permittivity": 11.2, "electronic_permittivity": 3.99, "ionic_permittivity": 7.24, "refractive_index": 2.0, "principal_refractive_indices": [1.892, 1.968, 2.124], "birefringence": 0.233, "reflectance_below_the_gap": 0.111, "electronic_polarisability_Å3_per_formula_unit": 24.1, "static_permittivity_tensor": [[10.1, 0, 0], [0, 9.01, 0], [0, 0, 14.6]], "electronic_permittivity_tensor": [[3.87, 0, 0], [0, 3.58, 0], [0, 0, 4.51]], "born_charges_e": [{"site": "Ba1", "mean": 2.62, "tensor": [[2.91, 0, 0], [0, 2.0, -0.19], [0, 0.01, 2.94]]}, {"site": "Ba2", "mean": 2.69, "tensor": [[2.54, 0.41, 0.28], [0.35, 2.44, 0.02], [0.01, -0.01, 3.1]]}, {"site": "Cr", "mean": 2.84, "tensor": [[2.72, 0, 0], [0, 2.86, -0.2], [0, -0.15, 2.94]]}, {"site": "O1", "mean": -1.51, "tensor": [[-0.68, 0, 0], [0, -0.72, -0.06], [0, -0.12, -3.12]]}, {"site": "O2", "mean": -1.35, "tensor": [[-0.77, 0, 0], [0, -2.49, -0.5], [0, -0.55, -0.79]]}, {"site": "O3", "mean": -1.42, "tensor": [[-2.01, 0.85, -0.64], [0.99, -1.31, 0.3], [-0.69, 0.37, -0.94]]}, {"site": "O4", "mean": -2.58, "tensor": [[-2.63, -0.11, 0.01], [-0.09, -1.96, -0.36], [-0.04, -0.55, -3.15]]}], "infrared_active_frequencies_cm-1": [50, 57, 64, 65, 74, 82, 86, 91, 92, 92, 96, 97, 104, 135, 139, 148, 154, 156, 159, 167, 203, 224, 292, 302, 302, 326, 342, 342, 356, 365, 384, 397, 406, 406, 411, 427, 473, 864, 873, 886, 894, 895, 903, 914], "permittivity_that_each_adds": [0.0, 0.92, 0.29, 0.0, 0.01, 0.65, 0.43, 0.22, 1.01, 0.21, 0.01, 0.03, 0.23, 0.02, 0.06, 0.13, 0.03, 0.03, 0.13, 0.0, 0.37, 0.0, 0.04, 0.0, 1.13, 0.63, 0.1, 0.0, 0.2, 0.02, 0.0, 0.03, 0.0, 0.0, 0.03, 0.0, 0.03, 0.04, 0.0, 0.05, 0.08, 0.02, 0.07, 0.0], "other_optical_frequencies_cm-1": [35, 67, 92, 99, 107, 115, 158, 260, 269, 359, 393, 438, 917], "highest_polar_longitudinal_frequency_cm-1": 931}, "ground_state": {"method": "r²SCAN", "program": "dft", "energy_above_hull_meV_per_atom": 18, "magnetic_order": "none"}, "notes_on_the_results": {"notes": ["The k-mesh may be coarse for the vibrations. It wasn't refined further, since a small error in their forces would change the static permittivity by under 4%.", "The least direct gap is only 0.95 eV in r²SCAN, whose gaps are usually too narrow, so the electronic permittivity and the figures that grow with it may be too large. In our tests r²SCAN's ε∞ was 7% above measurement in GaAs, but 29% in Cu₂O, whose band edge has d states.", "Of the 7.24 that the ions add to the mean permittivity, 1.13 comes from the vibration at 302 cm⁻¹ (kinetic energy 95% O), 1.01 from that at 92 cm⁻¹ (43% O, 34% Ba and 23% Cr) and 0.92 from that at 57 cm⁻¹ (47% Ba, 37% O and 16% Cr). The polar vibrations' mean frequency, weighted by what each adds and taken over inverse squares, is 98 cm⁻¹.", "The lowest optical vibration's kinetic energy is 74% Ba and 18% O, and the highest one's 67% O and 33% Cr.", "The remaining notes are on the crystal's structure and ground state.", "At its size, the gap in r²SCAN is typically 20 to 40% too narrow, by our tests, and can be under half the real one."]}, "run_times": {"this_property": ["r²SCAN DFPT Γ-point phonons, permittivity and Born charges with their ground state (20 atoms, 54 k-points, further k-points of its own for the field's response): 1.8 min on 16 vCPUs (AMD EPYC)."]}}